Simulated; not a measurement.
{"formula": "LiMoSb2O8", "space_group": "Cmmm", "property": "Mössbauer parameters", "of": {"nucleus": "121Sb"}, "method": {"name": "r²SCAN", "program": "dft", "known_error": "In our tests its isomer shifts missed 16 measured ones by 0.5 mm/s on average, and its quadrupole couplings missed 83 measured ones of various elements, three of them Sb's, by 10% in the median."}, "notes": ["The parameters are for atoms at rest. Velocities are for the γ ray of 37.13 keV. They are calculated without the U, on the structure and in the magnetic order that r²SCAN+U gave. The coupling is eQVzz, for the ground level's tabulated quadrupole moment Q of −543 mb (Stone, IAEA, INDC(NDS)-0833, 2021).", "The hyperfine field rests on the calculated magnetic order, leaves out its orbital and dipolar parts, and isn't given as a value. At Sb in Pd₂MnSb it was 15% too large (Phys. Rev. C 13, OSTI 7362589).", "The isomer shift is against InSb, from the density at the nucleus by a straight line that is fitted to the measured shifts of 16 sites. In our tests that line put InSb itself at +0.47 mm/s, and not at zero. How well it ranks similar crystals hasn't been tested.", "Spin–orbit coupling is left out, which can move the gradients at and beside Sb. In our tests it moved some heavy elements' by next to nothing, and Bi's in Bi₂Se₃ by over half.", "The gradients are those of the magnetic state, whose order, uneven filling of the orbitals or slight distortion can give a site a gradient or an asymmetry that the structure's symmetry forbids.", "The remaining notes are on the crystal's structure and ground state.", "The gap in r²SCAN+U may be too narrow, but a U on Mo or W can also open a gap in a crystal that is really a metal.", "r²SCAN+U can choose the wrong magnetic order, or give one to a crystal that really has none.", "A U can give moments to a compound with one d electron that really has none, as it does the metal SrVO₃, and VO₂, whose ions really pair."], "caution": "Some of these results are doubtful; see the notes after them.", "structure": {"cell": {"a": 6.593, "b": 6.71, "c": 6.121}, "sites": [["Li", "2a", 0, 0, 0], ["Mo", "2d", 0, 0, 0.5], ["Sb", "4l", 0, 0.5, 0.2435], ["O", "4i", 0, 0.3077, 0], ["O", "4j", 0, 0.3054, 0.5], ["O", "8o", 0.2036, 0, 0.2745]], "relaxed_in": "r²SCAN+U (U = 2.7 eV on Mo)", "starting_structure": "a calculated one from the Alexandria database"}, "values": {"sites": {"Sb": {"isomer_shift_mm_per_s": 7.89, "quadrupole_coupling_mm_per_s": -3.18, "Vzz_1e21_V_per_m2": 7.26, "asymmetry": 0.03, "Vzz_axis": "along b", "contact_hyperfine_field_T": null}}}, "ground_state": {"method": "r²SCAN+U", "program": "dft", "energy_above_hull_meV_per_atom": 68, "magnetic_order": "antiferromagnetic"}, "notes_on_the_results": {"notes": ["At Sb the calculation gives a contact hyperfine field of size 9.6 T.", "By Löwdin's projections, Sb's valence shell holds 0.99 s and 1.74 p electrons, of which the p orbital along the axis of Vzz holds 0.57 electrons, and the two across it 0.58 each on average. These counts move charge from anions to cations, so they compare only between sites with like neighbours, and to about 0.03 electron. In our tests an imbalance of under 0.2 electron followed the gradient poorly. In a few test crystals an s electron was worth about −19 mm/s of shift, and a p electron +1.", "By the DFT code in r²SCAN the crystal is a metal, with moments of up to 0.47 μB, so these values are of another state than the DFT code's in r²SCAN+U.", "The remaining notes are on the crystal's structure and ground state.", "The electrons with a U may settle in several states, and this is the lowest that a search found in this cell."]}, "run_times": {"this_property": ["r²SCAN single point (24 atoms, 32 k-points, spin-polarised): 75 s on 4 vCPUs (Intel Xeon).", "r²SCAN single point, 2 runs (24 atoms, 320 k-points, spin-polarised): 74 to 86 s each on 16 vCPUs (Intel Xeon).", "r²SCAN single point with electric field gradients, 2 runs (24 atoms, spin-polarised): 75 s (320 k-points) and 2.0 min (720 k-points) on 16 vCPUs (Intel Xeon).", "Together these used 1.7 vCPU-hours."]}}